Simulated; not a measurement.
{"formula": "HgIn2Te4", "space_group": "I-42m", "property": "an insulator's gap by self-consistent GW, the same whatever the starting functional", "method": {"name": "QSGW, starting from the crystal as relaxed in r²SCAN+rVV10", "program": "VASP 6.6.1; our DFT code", "as_run": ["QSGW, by VASP on top of our DFT code's G₀W₀, on the structure that r²SCAN+rVV10 relaxed in our DFT code, without spin–orbit coupling or phonons. Starting from HSE06, the levels and orbitals are iterated in both G and the screening."], "by_quantity": ["band gap, least direct gap: QSGW"], "in_general": "Quasiparticle self-consistent GW iterates the levels and orbitals until they reproduce themselves, so it doesn't depend on the starting functional. Its screening lacks the attraction between electrons and holes and is too weak, so its gaps were 0.55 eV wider than measured ones on average over 154 crystals (Großmann and colleagues, 2025). Spin–orbit coupling and phonons, which both narrow gaps, are left out. Our DFT code calculates the first step and VASP the further cycles. Our own scripts extrapolate the first step in plane waves and k-points, add the cycles' change, corrected for their coarse mesh, and interpolate onto denser bands.", "caveats": ["Two orderings of Hg and In have been reported. This is the one in I-42m, and the one in I-4 is calculated apart."]}, "notes": ["QSGW, by VASP on top of our DFT code's G₀W₀, on the structure that r²SCAN+rVV10 relaxed in our DFT code, without spin–orbit coupling or phonons. Starting from HSE06, the levels and orbitals are iterated in both G and the screening.", "Spin–orbit coupling on Hg, In and Te can narrow the gap by tenths of an eV or more where their p or d states form a band edge, above all a degenerate one."], "values": {"band_gap_by_QSGW_in_eV": 1.56, "least_direct_gap_by_QSGW_in_eV": 1.56}, "structure": {"cell": {"a": 6.217, "c": 12.663}, "sites": [["Hg", "2a", 0, 0, 0], ["In", "4d", 0, 0.5, 0.25], ["Te", "8i", 0.2794, 0.2794, 0.1131]], "relaxed_in": "r²SCAN+rVV10", "starting_structure": "a guess, made by ordering Hg and In as in a defect stannite, in the cell of an entry of the Crystallography Open Database"}, "notes_on_the_results": {"notes": ["Band gap by QSGW: 1.56 eV, direct, at Γ.", "Between the two edge states HSE06 gives a gap of 1.20 eV, one step of GW from it gives 1.46 and QSGW gives 1.56."], "on_the_method": {"caveats": ["The numerical error is about ±0.08 eV, its largest part from the first step's extrapolations."], "uncertainty_of_the_calculation": {"band gap": "0.08 eV"}}}, "run_times": {"this_calculation": ["Our DFT code, G₀W₀@HSE06 quasiparticle energies with their ground state, 2 runs (7 atoms, 611 bands, 100 eV screening cutoff): 6.0 min (32 k-points) and 13 min (4×4×4 k-mesh) on 16 vCPUs.", "Our DFT code, G₀W₀@r²SCAN quasiparticle energies with their ground state, 3 runs (7 atoms, 4 k-points): from 1.7 min (611 bands, 100 eV screening cutoff) to 5.3 min (1,241 bands, 165 eV screening cutoff) on 4 vCPUs, summing to 9.5 min.", "Our DFT code, G₀W₀@r²SCAN quasiparticle energies with their ground state (7 atoms, 4 k-points, 2,392 bands, 260 eV screening cutoff): 7.8 min on 16 vCPUs (Intel Xeon).", "Our DFT code, r²SCAN+rVV10 single point with band energies (7 atoms, 5×5×5 k-mesh, bands at 8 k-points): 25 s on 4 vCPUs (AMD EPYC)."]}}